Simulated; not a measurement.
{"formula": "Gd4GaSbS9", "space_group": "Aea2", "property": "the band gap in LAK, TASK, mTASK or HLE17, semilocal stand-ins for a hybrid", "method": {"name": "a meta-GGA made for gaps, starting from the crystal as relaxed in r²SCAN", "program": "VASP 6.6.1", "settings": {"functional": "LAK"}, "run_in": "LAK", "in_general": "Each meta-GGA is self-consistent on the ground state's structure and magnetic order, without spin–orbit coupling. Against measured gaps, our mean signed errors for s–p semiconductors and for insulators over 4.5 eV were: TASK +0.1 and −0.5 eV, mTASK +0.4 and +0.5, LAK −0.2 and −2.4, HLE17 −0.3 and −1.7, and r²SCAN −0.6 and −2.5. All were low for oxides with empty d shells, and TASK averaged −0.7 in oxides and fluorides. VASP gives the levels, and our own scripts find the band edges. Any check in GPAW calls Libxc through a wrapper of our own for LAK and HLE17, and makes some of its PAW files afresh.", "caveats": ["In an insulator, potentials of this kind put the f levels of Gd too near the Fermi level. So a real gap that involves them usually comes out too small, and is often missing where the shell holds electrons."]}, "notes": ["In an insulator, potentials of this kind put the f levels of Gd too near the Fermi level. So a real gap that involves them usually comes out too small, and is often missing where the shell holds electrons."], "structure": {"cell": {"a": 13.603, "b": 13.979, "c": 14.227}, "sites": [["Gd", "8b", 0.0995, 0.1719, 0], ["Gd", "8b", 0.1041, 0.1102, 0.4509], ["Gd", "8b", 0.185, 0.1661, 0.718], ["Gd", "8b", 0.1878, 0.3906, 0.4909], ["Ga", "8b", 0.0909, 0.3951, 0.227], ["Sb", "8b", 0.1141, 0.4213, 0.7633], ["S", "4a", 0, 0, 0.0069], ["S", "4a", 0, 0, 0.6359], ["S", "8b", 0.011, 0.1925, 0.8198], ["S", "8b", 0.0697, 0.2536, 0.5747], ["S", "8b", 0.0812, 0.0936, 0.2543], ["S", "8b", 0.0997, 0.4097, 0.935], ["S", "8b", 0.1882, 0.3019, 0.1324], ["S", "8b", 0.1977, 0.4865, 0.3143], ["S", "8b", 0.2451, 0.2326, 0.3861], ["S", "8b", 0.247, 0.0581, 0.0702]], "relaxed_in": "r²SCAN", "starting_structure": "a measured one from the Crystallography Open Database"}, "values": {"band_gap_in_LAK_in_eV": 2.8, "excess_of_the_least_direct_gap_over_the_band_gap_in_LAK_in_eV": 0.05}, "notes_on_the_results": {"notes": ["Band gap in LAK, by VASP, on the structure and in the magnetic order that r²SCAN gave: 2.80 eV, indirect, from a point near k = (0.36, 0.01, 0) to the zone-boundary point k = (0, 0, 1). The least direct gap is 2.85 eV, at the zone-boundary point k = (0, 0, 1). Here k is in the reciprocal axes of the conventional cell.", "Band gap in r²SCAN itself, by our DFT code in the ground state: 2.48 eV, indirect, from a point near k = (0.36, 0.02, 0) to the zone-boundary point k = (0, 0, 1).", "Moments within atomic spheres in LAK: Gd 6.99 μB (r²SCAN has 6.97)."]}, "run_times": {"this_calculation": ["VASP, LAK ground state and band-edge search, including its r²SCAN start (60 atoms, 8 k-points, spin-polarised): 11 h on 60 vCPUs (Intel Xeon)."]}}